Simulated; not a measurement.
{"formula": "Ba8AgSn2", "space_group": "C2/m", "property": "magnetic ground state among collinear orders", "method": {"name": "r²SCAN", "program": "dft", "known_error": "On metals with no moment on V to Ni or in an f shell in our tests, it told rightly whether a magnet has a net moment or is an antiferromagnet in 4 of 7, gave moments to 7 of 18 that have no magnetic order, and made weak magnets' moments several times too large. Its competing phases and elements may have used any of our builds. Put on one zero, their energies agreed within 0.13 meV per atom in nine of ten, but about one magnetic run in fifty ended in another state."}, "notes": ["The moments are spins alone, and a site's is that within a sphere whose radius is about 0.4 of its atom's shortest bond.", "A label such as Ba1 counts that element's sites, in the structure's order.", "The values leave out spin–orbit coupling."], "caution": "Some of these results are doubtful; see the notes after them.", "structure": {"cell": {"a": 22.068, "b": 5.831, "c": 8.17, "beta": 103.7}, "sites": [["Ba", "4i", 0.0928, 0, 0.4375], ["Ba", "4i", 0.1606, 0, 0.9625], ["Ba", "4i", 0.2888, 0, 0.6906], ["Ba", "4i", 0.4649, 0, 0.202], ["Ag", "2a", 0, 0, 0], ["Sn", "4i", 0.3089, 0, 0.2757]], "relaxed_in": "r²SCAN", "starting_structure": "a calculated one from the Alexandria database"}, "values": {"magnetic_order": "antiferromagnetic", "kind_of_order_is_decided_in_this_method": true, "net_moment_μB_per_formula_unit": 0.0, "site_moments_μB": {"Ba1": [0.05, -0.05], "Ba4": [0.06, -0.06]}, "list_of_orders": [{"order": "the ground state's order (spins opposed in all of the Ba1–Ba1 pairs at 4.34 Å, all at 5.80 Å and 2/3 at 7.41 Å)", "energy_meV_per_magnetic_atom": -19.6}, {"order": "parallel spins with another filling of the orbitals", "energy_meV_per_magnetic_atom": -11.1}, {"order": "spins opposed in none of the Ba1–Ba1 pairs at 4.34 Å, all at 5.80 Å and 2/3 at 7.41 Å (0.2 μB on Ba)", "energy_meV_per_magnetic_atom": -8.7}, {"order": "spins opposed in none of the Ba1–Ba1 pairs at 4.34 Å, none at 5.80 Å and all at 7.41 Å (0.2 μB on Ba)", "energy_meV_per_magnetic_atom": -5.7}, {"order": "parallel spins", "energy_meV_per_magnetic_atom": 0}]}, "ground_state": {"method": "r²SCAN", "program": "dft", "energy_above_hull_meV_per_atom": 38}, "notes_on_the_results": {"notes": ["By their coarse meshes of k-points, the list's energies can be several meV off.", "Spins are parallel out to 3.96 Å, and opposed in half of the Ba1–Ba4 pairs at 4.19 Å and in all of the Ba1–Ba1 pairs at 4.45 Å. The spins form alternating (110) layers, 1.0 to 2.3 Å apart. Only some starts reach its moments, and DFT often gives such a metal moments that the real one lacks, so this one's may not be real.", "This is the lowest state found from 13 collinear starts. The list's distances and energies, per magnetic atom, are from rougher runs with fewer k-points, on the structure relaxed from parallel spins. With the two compared states relaxed and with the full k-points, this state lies 9.4 meV per magnetic atom below parallel spins. The list leaves out further states, from −3.2 up. The atoms that count as magnetic here are half of the Ba.", "In its magnetic order, a distortion shifts atoms by up to 0.02 Å, which is averaged out in the structure that is given."]}}